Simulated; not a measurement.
{"series": "Capture at the (0/-1) level of In on a group-IV site, in several hosts", "what_changes": "the host", "about": "These values are gathered from the members' own records, and the series may have further members that aren't given here. A pair of members is compared in the methods that have both. The methods disagree on it if two put it in opposite orders, each by more than any stated margin, and it's otherwise too close to tell if one is within that margin. Signs are counted likewise. A percentage is null where the mean size is within the margin. Agreement between methods doesn't show that they're right.", "quantities": [{"quantity": "the level above the valence band, in eV", "methods_and_checks": ["DFT, in supercells of 120 to 224 sites, with the screened hybrid HSE06, r²SCAN with 1/ε∞ of exact exchange (DD-r²SCAN), the middle-range hybrid HISS and plain r²SCAN. Each has its own band edges and its own curves, along the line between the two charges' minima. A small v is a vacancy. HSE06's levels passed their lab check, missing 55 measured ones, mostly in Si, Ge and GaN, by 0.13 eV on average (10% of the gap), while HISS's and r²SCAN's failed it. HSE06's differences within a host missed by 0.14 eV, nearly their own mean size, its only three in oxides were about 0.4 eV too shallow, and no gate oxide or silicon nitride was checked."], "members": [{"member": "In_Si in silicon", "note": "Its own record has further notes.", "DD-r²SCAN": 0.15, "HISS": 0.21}, {"member": "In_Si in 4H-SiC", "note": "It lies on the hexagonal site of Si.", "HSE06": 0.39, "DD-r²SCAN": 0.54, "HISS": 0.57}, {"member": "In_C in diamond", "HSE06": 1.62, "DD-r²SCAN": 1.79, "HISS": 1.88, "r²SCAN": 1.27}]}, {"quantity": "the mean of the two charges' relaxation energies, in eV", "methods_and_checks": ["DFT, in supercells of 120 to 224 sites, with the screened hybrid HSE06, r²SCAN with 1/ε∞ of exact exchange (DD-r²SCAN), the middle-range hybrid HISS and plain r²SCAN. Each has its own band edges and its own curves, along the line between the two charges' minima. A small v is a vacancy. These missed their lab check: 20 in HSE06, mostly in GaN, were too large by 0.17 eV on average (53% of their mean), as an offset and not a factor, though changes within a host were good to 28%."], "members": [{"member": "In_Si in silicon", "note": "Its own record has further notes. HSE06's and HISS's rest on an extended curve.", "HSE06": 0.04, "DD-r²SCAN": 0.03, "HISS": 0.16}, {"member": "In_Si in 4H-SiC", "note": "It lies on the hexagonal site of Si. r²SCAN's rests on an extended curve.", "HSE06": 0.27, "DD-r²SCAN": 0.29, "HISS": 0.39, "r²SCAN": 0.14}, {"member": "In_C in diamond", "HSE06": 0.18, "DD-r²SCAN": 0.19, "HISS": 0.21}]}, {"quantity": "the classical barrier to capturing a hole, in eV, where the level is in the gap and the curves give one under 2.5", "methods_and_checks": ["DFT, in supercells of 120 to 224 sites, with the screened hybrid HSE06, r²SCAN with 1/ε∞ of exact exchange (DD-r²SCAN), the middle-range hybrid HISS and plain r²SCAN. Each has its own band edges and its own curves, along the line between the two charges' minima. A small v is a vacancy. These missed their lab check: half of 16 in HSE06 were 0.12 to 2.3 eV where the measured activation energy is under 0.09, so a high one doesn't show that the real capture is slow."], "members": [{"member": "In_Si in silicon", "note": "Its own record has further notes. HSE06's, DD-r²SCAN's and HISS's rest on an extended curve.", "HSE06": 0.08, "HISS": 0.01}, {"member": "In_Si in 4H-SiC", "note": "It lies on the hexagonal site of Si. HSE06's, DD-r²SCAN's, HISS's and r²SCAN's rest on an extended curve.", "HSE06": 0.04, "HISS": 0.05, "r²SCAN": 0.02}, {"member": "In_C in diamond", "note": "HSE06's is over 2.5."}]}]}